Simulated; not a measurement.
{"formula": "LaAuAl4", "space_group": "Cmcm", "property": "relaxed structure and formation energy", "method": {"name": "r²SCAN", "program": "our DFT code", "known_error": "On alloys and other crystals with few anions or none in our tests, it missed measured formation enthalpies by 0.05 eV per atom and volumes by 1.5% on average. Its competing phases and elements may have used any of our builds. Put on one zero, their energies agreed within 0.13 meV per atom in nine of ten, but about one magnetic run in fifty ended in another state."}, "notes": ["A learned potential took the relaxation's first steps, and DFT finished it. No distortion of lower symmetry was looked for, except any that an order of spins or orbitals brings, so the crystal may be unstable against one.", "The values with spin–orbit coupling rest on a further run, with no atom moved. All the others leave it out. In our tests on six compounds, our DFT code and VASP differed by 0.01 eV per atom on average in the coupling's effect on the formation energy.", "The hull is built from a list of measured and predicted phases of these elements, in the same method. Most of those were relaxed by a learned potential and then loosely by DFT, which in a few left the potential's cell as it was.", "In our tests the cohesive energies of 22 transition metals missed by 0.4 eV per atom on average, and a compound carries its elements' errors in proportion.", "The states at the Fermi level are averaged over about 0.1 eV.", "A label such as Al1 counts that element's sites, in the structure's order.", "The formation energy is relative to double hcp La, fcc Au and fcc Al.", "Our list of phases has no other structure of this formula, so none was compared."], "values": {"formation_energy_eV_per_atom": -0.507, "energy_above_hull_meV_per_atom": 94, "cohesive_energy_eV_per_atom": 4.13, "band_gap_eV": 0.0, "states_at_fermi_level_per_eV_per_atom": 0.26, "unenhanced_sommerfeld_coefficient_mJ_per_K2_per_mol_of_atoms": 0.62, "density_g_per_cm3": 6.16, "volume_Å3_per_atom": 19.93, "magnetic_order": "none", "formation_energy_with_spin_orbit_eV_per_atom": -0.526, "band_gap_with_spin_orbit_eV": 0.0, "states_at_fermi_level_with_spin_orbit_per_eV_per_atom": 0.26, "dimensions_of_bonding": 3, "is_polar": false, "nearest_neighbours_Å": {"Au–Al": 2.5, "Al–Al": 2.69, "La–Al": 2.97}, "neighbours": {"La": "13 Al at 2.97 to 3.61 Å and 2 Au at 3.38 Å", "Au": "7 Al (1 at 2.50, 2 at 2.57 and 4 at 2.66 Å) and 2 La at 3.38 Å", "Al1": "6 Al (2 at 2.92 and 4 at 2.99 Å) and 4 La at 3.30 Å", "Al2": "1 Au at 2.50 Å, 3 La (1 at 2.97 and 2 at 3.49 Å) and 8 Al (4 at 2.99 and 4 at 3.08 Å) [distorted cuboctahedron]", "Al3": "3 Au (1 at 2.57 and 2 at 2.66 Å), 6 Al at 2.69 to 3.22 Å and 3 La (2 at 3.19 and 1 at 3.61 Å)"}, "lowest_mixture_of_other_formulas": [{"formula": "LaAuAl3", "space_group": "I4mm", "share_of_atoms": 0.833, "formation_energy_eV_per_atom": -0.721, "structure_is_from": "the Materials Project"}, {"formula": "Al", "share_of_atoms": 0.167}], "energy_above_that_mixture_meV_per_atom": 94}, "structure": {"cell": {"a": 4.324, "b": 16.132, "c": 6.858}, "sites": [["La", "4c", 0, 0.3876, 0.25], ["Au", "4c", 0, 0.7268, 0.25], ["Al", "4a", 0, 0, 0], ["Al", "4c", 0, 0.5719, 0.25], ["Al", "8f", 0, 0.1798, 0.0542]], "relaxed_in": "r²SCAN", "before_relaxation": {"source": "a calculated one from the Alexandria database", "space_group": "Cmcm", "cell": {"a": 4.356, "b": 16.124, "c": 6.896}, "sites": [["La", "4c", 0, 0.3869, 0.25], ["Au", "4c", 0, 0.7266, 0.25], ["Al", "4a", 0, 0, 0], ["Al", "4c", 0, 0.5703, 0.25], ["Al", "8f", 0, 0.1782, 0.0533]]}}, "notes_on_the_results": {"notes": ["No lower state came from starting with parallel spins.", "Its electrons could fill whole bands, but these overlap the next by at least 1.16 eV."]}, "run_times": {"relaxation_and_ground_state": ["The learned potential PET-MAD, first guess at the structure, which DFT may not use (12 atoms): 16 s on 4 vCPUs (AMD EPYC).", "Our DFT code, r²SCAN single point, 5 runs (12 atoms): from 12 s (160 k-points, light settings) to 25 s (360 k-points) on 4 vCPUs (AMD EPYC), summing to 94 s.", "Our DFT code, r²SCAN relaxation, 2 runs (12 atoms): 12 s (162 k-points, 6 steps) and 13 s (360 k-points, 4 steps) on 16 vCPUs (AMD EPYC).", "Our DFT code, r²SCAN single point with band energies (12 atoms, 200 k-points, bands at 190 k-points): 9 s on 16 vCPUs (AMD EPYC).", "Our DFT code, r²SCAN single point with density of states (12 atoms, 135 k-points, 1,080-point k-mesh for the density of states): 11 s on 16 vCPUs (AMD EPYC).", "Our DFT code, r²SCAN+SOC single point with density of states (12 atoms, 135 k-points, 1,080-point k-mesh for the density of states): 28 s on 16 vCPUs (AMD EPYC).", "Together these used 27 vCPU-minutes."]}}